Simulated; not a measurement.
{"formula": "PbSnTe2", "space_group": "R3m", "property": "surface energy and band edges", "of": {"face": "(0 1 -1 2)", "terminations": ["Pb, with Te at 0.68 Å beneath it as cut", "Te, with Sn at 0.73 Å beneath it as cut"]}, "method": {"name": "r²SCAN+rVV10 on a slab", "program": "dft"}, "notes": ["The cut breaks 5.3 Sn–Te (3.03 to 3.33 Å) and 2.7 Pb–Te (3.10 Å) bonds per nm², besides 2.7 Pb–Te (3.60 Å) contacts, for the two new faces together.", "The slab's two sides differ, so its energy and stress are their means, and any pair of numbers is in the order of the terminations.", "The slab is bare and stoichiometric. A learned potential (PET-OMat) chose its cut.", "The values leave out spin–orbit coupling.", "The remaining notes are on the crystal's structure and ground state.", "Without spin–orbit coupling, the gap in r²SCAN+rVV10 of a compound of Pb, Bi or Po can be far wider than the real one, as it is in PbTe and Bi₂Te₃.", "With spin–orbit coupling a gap in r²SCAN+rVV10 is usually too narrow, so it needn't be nearer the real one than the gap without."], "caution": "Some of these results are doubtful; see the notes after them.", "structure": {"cell": {"a": 4.42, "c": 24.235}, "sites": [["Pb", "3a", 0, 0, 0], ["Sn", "3a", 0, 0, 0.172], ["Te", "3a", 0, 0, 0.5937], ["Te", "3a", 0, 0, 0.7713]], "relaxed_in": "r²SCAN+rVV10", "starting_structure": "a calculated one from the Alexandria database", "slab": {"atoms": 24, "thickness_A": 21.9, "surface_cell": {"a": 4.42, "b": 8.47, "gamma": 90.0}}}, "values": {"mean_surface_energy_J_per_m2": null, "ionisation_energy_eV": null, "electron_affinity_eV": null}, "ground_state": {"method": "r²SCAN+rVV10", "program": "dft", "energy_above_hull_meV_per_atom": 58, "magnetic_order": "none"}, "notes_on_the_results": {"notes": ["As cut, the slab seems to have an electric field inside, from a polar cut or from charge that passes between its sides, and it wasn't relaxed. Another termination of this face needn't have one. Such a field tilts a slab's levels, and makes its energy depend on its thickness. So its figures are unreliable, and none is given as a value.", "The remaining notes are on the crystal's structure and ground state.", "Another structure of this formula, one from the Materials Project in space group R-3m, lies 53 meV per atom below the crystal."], "on_the_method": {"known_error": "None applies, since it gives no value."}}, "run_times": {"this_property": ["The learned potential PET-OMat, first guess at the structure, which DFT may not use (4 atoms): 7 s on 4 vCPUs (Intel Xeon).", "The learned potential PET-OMat, screening and relaxations of candidate slabs, 6 runs (at most 128 atoms): from 18 s (1 face) to 3.3 min (12 faces) on 16 vCPUs, summing to 5.7 min.", "r²SCAN+rVV10 single point, 33 runs: from 15 s (12 atoms, 169 k-points, cell with vacuum) to 3.7 min (24 atoms, 91 k-points, cell with vacuum) on 16 vCPUs, summing to 31 min.", "r²SCAN+rVV10 single point, 18 runs: from 10 s (4 atoms, 245 k-points) to 1.7 min (4 atoms, 1,716 k-points) on 4 vCPUs (AMD EPYC), summing to 11 min.", "r²SCAN+rVV10 relaxation in a fixed cell, 9 runs (cell with vacuum): from 34 s (20 atoms, 15 k-points, 7 steps) to 78 s (40 atoms, 10 k-points, 8 steps) on 16 vCPUs (AMD EPYC), summing to 7.2 min.", "r²SCAN+rVV10 single point with band energies, 4 runs (21 k-points, bands at 21 k-points, cell with vacuum): from 43 s (28 atoms) to 1.7 min (40 atoms) on 16 vCPUs, summing to 4.9 min.", "r²SCAN+rVV10 single point with band energies, 2 runs (4 atoms, bands at 1 k-point): 6 s (108 k-points) and 8 s (196 k-points) on 4 vCPUs (AMD EPYC).", "HSE06 single point with band energies (4 atoms, 108 k-points, bands at 9 k-points): 20 s on 16 vCPUs (AMD EPYC).", "HSE06 single point, 4 runs (8 k-points, cell with vacuum): from 7.0 min (20 atoms) to 23 min (28 atoms) on 16 vCPUs (AMD EPYC), summing to 60 min.", "Together these used 30 vCPU-hours.", "These runs were for 13 cuts of its faces together."]}}